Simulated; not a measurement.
{"fragment": "Al(CH3)2Cl", "formula": "AlC2H6Cl", "covered_by": "Ti*, 25 in the cell, or 17.9 a nm²", "face": "Al₃Ti(110)", "about": "Part of a network of reactions for the thermal atomic layer deposition of Al3Ti on itself. The slab was cut from the crystal at rev-vdW-DF2's lattice (a = 3.833, c = 8.610 Å), and is 8.1 Å thick, with its lowest 57% of atoms held and Al outermost. In rev-vdW-DF2 it had the lowest surface energy of 23 endings of 9 low-index faces that aren't polar, each in its smallest cell, at chemical potentials midway between those of the film's equilibria with its two neighbouring solids. In rev-vdW-DF2's tests of this slab with Cl, CO and an adatom, a finer k-mesh than the energies' moved an energy of adsorption by up to 0.03 eV (1.9%), a wider cell (where the site was the same) by 0.007 eV (0.5%), and more held layers by 0.07 eV (4.5%), where the percentages are of those energies' mean size.", "method": "Plane-wave PAW DFT in our DFT code. rev-vdW-DF2 made the structures and vibrations, from starts that learned potentials proposed, and r²SCAN+rVV10, optB88-vdW and RPBE are single points on those structures. optB88-vdW is close kin to rev-vdW-DF2, so their agreement shows little. RPBE has no dispersion, so it binds large fragments too weakly, to the slab and to each other. A star marks what is adsorbed. Energies are electronic, with no zero-point energy unless they say so. PET-MAD ran with D3 dispersion. The slab is Al66Ti18, with its lowest 48 atoms held, in a cell of 1.40 nm² by 27.5 Å, with a dipole correction. Its k-mesh is 2×2 shifted for structures and 3×3 shifted for energies, which are extrapolated from a Gaussian smearing of 0.2 eV. Each energy had a search for lower electronic states. rev-vdW-DF2's also tested for a magnet, and the other methods have spin only where it found one. But r²SCAN+rVV10, which favours magnets, was tried with spin on this layer in any case. In a bond or a structure the slab's atoms are marked (s) and the layer's (l), and z is from the slab's highest atom under the layer alone. Atoms count as bonded within 1.22 times the sum of their covalent radii plus 0.1 Å, and hollows of different stacking aren't told apart. Wavenumbers are with the slab held still, so by the reduced mass the stretch of a bond to one of its atoms is too low, by up to about half where that atom is much the lighter. The layer is held still too, so the stretch of a heavy atom's bond to one of its light atoms can be several times too low. The layer serves as the surface. Its atoms stay near their places in the lowest arrangement found in which all touch the slab, and none of the slab's moves by over about 1.8 Å. Each energy is taken against that layer alone. Whatever the equation names is added to the whole layer. Whether such a layer would form, or last at a process's temperature, isn't tested here.", "the_layer_alone_in_rev-vdW-DF2": {"copies_by_their_bonds": {"Ti to 1 Al": 11, "Ti to 4 Al and 1 Ti": 6, "Ti to 5 Al": 6, "Ti to 2 Al": 2}, "contacts_of_bonding_length_between_copies": {"Ti–Ti": 77}, "it_rebuilds_the_face": "It moves atoms of the slab by up to about 1.1 Å."}, "known_errors": ["Against 9 binding energies of H, O and small molecules on Ru, Rh and Ir, derived from measurements, the mean absolute error was 0.33 eV (29% of the mean size) in rev-vdW-DF2, 0.49 (43%) in r²SCAN+rVV10, 0.33 (29%) in optB88-vdW and 0.29 (25%) in RPBE. In rev-vdW-DF2, all of them were too strong. RPBE's error is mostly that of NH₃ and two alkanes, which it binds too weakly or not at all. In rev-vdW-DF2, 7 differences between them of over 0.2 eV (0.61 on average) were 25% off, and 100% had the right sign. So rev-vdW-DF2 missed our pass mark (0.2 eV and 25%, with differences under 50% off and 85% right in sign). Trends between faces are barely tested. No measured case had a halogen, a precursor or a large ligand, or was on Mo or a compound.", "In all 26 whole reactions that were checked against tabulated enthalpies (of metal halides, carbonyls and RuO₄), all four methods put the way from the gaseous precursor to the film too far uphill, by a mean 1.6 to 1.9 eV a molecule (47% to 57% of the mean size). Their spread doesn't show this error, and how it's shared among the steps is unknown.", "That check is of clean faces. Among spectators only two values were checked, water's binding among O on Ru and CO's barrier to burning among O on Rh (with 0.44 of a layer, against the measured 0.5), and the mean absolute error was 0.18 eV (20% of the mean size) in rev-vdW-DF2, 0.33 (37%) in r²SCAN+rVV10, 0.18 (21%) in optB88-vdW and 0.27 (30%) in RPBE. These are too few for a pass.", "A lower arrangement may exist. A fragment that is no step's reactant has seldom had such a start.", "Of 161 random states and tops on covered faces, a search twice as long from another seed found one lower by over 0.1 eV for 29 (18%), by 1.12 eV at most, and only a higher one for 25. It found one for 1 of the 2 that had none.", "In 14 random cases with no spin in the narrower cells, VASP's r²SCAN+rVV10 gave the saddles' heights over their two ends within 0.008 eV of this program's on average (1.0% of their mean size), and 0.04 eV at worst."], "search": "The learned potential PET-MAD relaxed 112 starts, and then 64 changes to the lowest. The starts brought the free molecule down onto the layer, and as that could bond its centre to the surface, 48 more were docked. Another learned potential relaxed the lowest again, with more starts. DFT relaxed 5 of the proposed structures.", "reaction": "Al(CH3)2Cl(g) → Al(CH3)2Cl*", "its_energy_eV": {"covered": {"rev-vdW-DF2": -3.78, "r²SCAN+rVV10": -4.17, "optB88-vdW": -3.7, "RPBE": -2.57, "range": "1.60 eV, 45% of their mean size (0.47 eV without RPBE)", "signs": "agree"}}, "in_rev-vdW-DF2": {"bonded": "Al to 7 Ti; C to 1 Ti (×2); Cl to 2 Ti", "bonds_to_the_slab_Å": {"Al1–Ti(l)": [2.71, 2.8, 2.82, 2.87, 2.88, 2.98, 3.21], "C2–Ti(l)": [2.23], "C6–Ti(l)": [2.29], "Cl10–Ti(l)": [2.52, 2.53]}, "own_bonds_Å": {"Al1–C2": 2.23, "Al1–C6": 2.17, "Al1–Cl10": 2.7}, "bader_charge_e": -1.53, "bader_charges_e": {"Al1": 0.73, "C2": -0.73, "C6": -0.73, "Cl10": -0.79}, "work_function_eV": {"the_layer_alone": 3.64, "with_it": 3.56}, "wavenumbers_cm-1": "51 81 98 122 126 138 173 203 206 240 260 310 387 421 499 538 587 628 1143 1154 1361 1374 1402 1414 2708 2737 2865 2877 3002 3021", "structure_Å": "Al1 0.00 0.00 2.89; C2 1.42 1.28 4.04; H3 1.31 2.38 4.16; H4 1.09 0.84 4.99; H5 2.52 1.05 4.01; C6 -1.51 0.10 4.44; H7 -0.92 -0.37 5.25; H8 -1.84 1.09 4.83; H9 -2.41 -0.57 4.38; Cl10 0.99 -2.23 4.06; Ti(l) -0.16 -2.79 1.88; Ti(l) 2.30 -2.01 1.92; Ti(l) -0.68 2.47 1.75; Ti(l) -2.72 0.67 2.58; Ti(l) -1.56 -0.43 0.52; Ti(l) 1.02 -0.11 0.38; Ti(l) 2.16 1.67 1.98"}, "notes": ["So that value says nothing of the layer's effect, and isn't given."], "doubts": ["Some of these results are doubtful; see the notes after them."], "notes_on_the_results": {"doubts": ["Al(CH3)2Cl* had the program's warning on its electronic state: changed order, unconfirmed state.", "In rev-vdW-DF2 3 of 5 starts of Al(CH3)2Cl* didn't stay as they were. The lowest of those became Al(CH3)Cl* + CH3*, 0.40 eV below the given state, which may be short-lived.", "On PET-MAD 89 of 112 starts of Al(CH3)2Cl* broke up, so it may split as it lands. Its state is only the lowest that stayed whole.", "The layer alone had the program's warning on its electronic state: changed order."]}, "run_times": ["a search for a fragment's layers with the learned potential PET-MAD (114 atoms): 2,484 s on 16 vCPUs (AMD EPYC).", "anneals by molecular dynamics, and relaxations with a learned potential, and not DFT (109 atoms): 107 s on one shared H100.", "relaxations with a learned potential, and not DFT, 2 runs (109 to 119 atoms): 1 to 43 s each on one shared H100.", "rev-vdW-DF2 relaxation of a slab in our DFT code, 8 runs (109 to 119 atoms): 117 to 2,308 s each on 16 vCPUs (AMD EPYC, Intel Xeon).", "rev-vdW-DF2 single point on a slab in our DFT code, with a search for lower electronic states, 5 runs (109 to 119 atoms): 36 to 798 s each on 16 vCPUs (AMD EPYC, Intel Xeon).", "a search for a fragment's poses with the learned potential PET-MAD (119 atoms): 2,281 s on 16 vCPUs (Intel Xeon).", "r²SCAN+rVV10 single point on a slab in our DFT code, with a search for lower electronic states, 2 runs (109 to 119 atoms): 378 to 441 s each on 16 vCPUs (Intel Xeon).", "optB88-vdW single point on a slab in our DFT code, with a search for lower electronic states, 2 runs (109 to 119 atoms): 60 to 136 s each on 16 vCPUs (AMD EPYC, Intel Xeon).", "RPBE single point on a slab in our DFT code, with a search for lower electronic states, 2 runs (109 to 119 atoms): 75 to 184 s each on 16 vCPUs (Intel Xeon).", "r²SCAN+rVV10 single point on a slab in our DFT code, with a search for lower electronic states, 2 runs (109 to 119 atoms): 2,015 to 3,793 s each on 32 vCPUs (AMD EPYC).", "rev-vdW-DF2 force constants of an adsorbate by finite differences in our DFT code, 2 runs (119 atoms): 517 to 1,085 s each on 16 vCPUs (AMD EPYC, Intel Xeon)."]}